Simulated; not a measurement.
{"material": "amorphous C₈₃N₉Si₈ at 2.609 g/cm³", "family": "covalent amorphous films", "design": {"base": "C", "second": "N", "second_percent": 9, "third": "Si", "third_percent": 8, "fourth": null, "fourth_percent": 0, "packing": 78}, "nominal_atomic_percent": {"C": 83.0, "N": 9.0, "Si": 8.0}, "method": "One cell of this glass, which learned potentials quenched from the melt and DFT then relaxed. One cell's values scatter about the glass's. Springs hindered gas molecules from forming while it was hot, and where there is Si they also hinder any O from bonding to C or H. The density is an input. So fast a quench leaves far more dangling bonds than a real film has, and the composition may really crystallise or unmix. VASP then calculated the cells in r²SCAN+rVV10 at one k-point, without spin. A cell counts as relaxed if no force is over 0.15 eV/Å. A learned potential proposes how the ions follow a strain or a field, and directions in which it slides are pinned. That can leave one cell's modulus a fifth too high. The moduli are Voigt's averages, an upper bound. Neighbours are counted within 0.4 Å of the sum of their covalent radii but not across four-membered rings, and their means are over the atoms other than hydrogen. The mean bond length averages each kind of bond's median, and leaves out bonds to hydrogen. The formation energy is from the elements' crystals and molecules, whose runs had their own cutoff and k-meshes, with no correction. The electrons' responses are plain r²SCAN's. The spectrum is of independent electrons on a finer mesh, with the empty bands raised by HSE06's shift. The index is at 633 nm, from ε∞ in a finite field, with that spectrum's dispersion. A defect's absorption can pull a cell's index below √ε∞.", "check_against_measurements": {"summary": "Against measurements on deposited films, at their measured densities, this method's mean error, and its root-mean-square error in a change, were: Young's modulus 15% high and 31% (9 cases, and 4 with no value); index 31% high and 76% (10 cases, and 7 with no value); dielectric constant κ 4% low and 23% (13 cases, and 1 with no value). Over amorphous materials of all sorts, they were 1% high and 2% for 50 bond lengths, and 1% high and 13% for 53 coordination numbers. The index did no better than predicting no change. No formation energy or thermal conductivity was compared.", "properties": {"Young's modulus": {"bar": "missed, with an error in a change of 31%, against a bar of 22% and 143% for predicting no change", "least_change_taken_as_resolved": "37%"}, "dielectric constant κ": {"bar": "missed, with an error in a change of 23%, against a bar of 15% and 40% for predicting no change", "least_change_taken_as_resolved": "27%"}, "mean bond length": {"bar": "missed, with an error in a change of 2.7% among films, against a bar of 2% and 22% for predicting no change", "least_change_taken_as_resolved": "4%"}, "mean coordination number": {"bar": "missed, with an error in a change of 13% (15% among films), against a bar of 10% and 69% for predicting no change", "least_change_taken_as_resolved": "17%"}}, "failed": {"refractive index": "an error in a change of 76%, against a bar of 3.5% and 18% for predicting no change"}}, "atoms_in_the_cell": {"C": 81, "N": 8, "Si": 8}, "density_g_per_cm3": 2.609, "youngs_modulus_gpa": 333.084, "mean_coordination": 3.32, "mean_bond_length_angstrom": 1.559, "formation_energy_ev_per_atom": 0.514, "pressure_gpa": -0.813, "bulk_modulus_gpa": 197.946, "shear_modulus_gpa": 136.56, "failures": [], "structure_from_the_learned_potential": {"cubic_cell_side_angstrom": 9.411, "positions_angstrom": {"C": [[7.789, 4.877, 7.229], [1.915, 3.907, 8.079], [8.994, 3.499, 9.022], [3.853, 8.245, 8.883], [7.619, 6.476, 3.125], [5.705, 4.997, 8.61], [6.671, 4.215, 2.163], [1.235, 8.127, 7.85], [4.143, 6.338, 2.166], [0.993, 4.474, 4.528], [0.216, 7.073, 7.645], [2.825, 2.236, 1.111], [8.743, 4.877, 8.427], [6.498, 2.969, 3.078], [3.566, 3.773, 0.71], [3.301, 5.304, 1.47], [1.466, 0.347, 5.917], [2.158, 4.799, 3.701], [6.788, 1.729, 5.142], [1.986, 8.901, 6.907], [3.531, 8.328, 4.419], [1.344, 8.642, 9.29], [5.4, 4.334, 6.387], [4.389, 8.38, 3.141], [3.457, 3.483, 5.195], [2.234, 7.934, 4.292], [0.662, 2.722, 3.035], [1.013, 5.21, 1.437], [1.015, 2.954, 8.765], [2.909, 4.413, 8.943], [7.367, 6.329, 6.744], [5.645, 8.787, 5.588], [6.657, 6.238, 5.357], [3.448, 1.25, 6.576], [8.606, 3.964, 6.152], [2.893, 5.855, 0.04], [8.053, 3.987, 4.646], [1.28, 6.128, 0.275], [3.363, 1.061, 0.269], [2.071, 5.098, 2.299], [2.825, 9.208, 0.035], [9.039, 5.2, 1.823], [2.503, 2.468, 4.845], [1.413, 2.445, 0.726], [5.578, 7.54, 3.482], [6.367, 4.437, 7.495], [3.431, 4.623, 4.366], [3.551, 9.225, 6.874], [2.039, 2.372, 3.439], [5.807, 0.77, 4.85], [7.006, 2.918, 4.327], [6.301, 7.67, 4.751], [4.573, 5.413, 4.378], [2.369, 1.412, 5.704], [4.376, 3.372, 6.268], [0.723, 4.388, 5.965], [0.235, 5.927, 8.56], [0.412, 2.576, 1.646], [7.032, 7.834, 3.384], [5.252, 6.35, 8.35], [0.884, 7.534, 0.78], [8.609, 7.203, 6.729], [9.394, 3.714, 3.875], [9.353, 7.62, 1.785], [5.445, 5.355, 5.459], [3.944, 6.879, 8.879], [5.95, 8.483, 7.199], [8.542, 3.038, 1.04], [4.329, 2.18, 7.018], [9.179, 2.278, 8.12], [4.721, 9.037, 7.953], [6.507, 5.434, 3.008], [6.156, 7.05, 7.531], [8.719, 6.46, 2.25], [4.142, 8.657, 5.607], [3.038, 1.913, 2.599], [8.099, 4.213, 1.736], [5.178, 6.124, 3.198], [7.386, 5.441, 4.256], [7.637, 1.603, 6.318], [8.536, 2.53, 6.777]], "N": [[8.452, 8.375, 6.006], [1.67, 4.475, 6.875], [3.678, 7.543, 2.158], [6.03, 1.813, 2.411], [6.088, 2.334, 9.258], [1.086, 7.678, 4.282], [8.982, 0.551, 3.619], [7.938, 0.306, 0.925]], "Si": [[9.049, 0.381, 8.95], [5.462, 3.83, 0.552], [8.31, 8.984, 2.473], [7.128, 1.756, 1.053], [4.834, 1.393, 8.577], [4.732, 0.935, 3.217], [0.101, 9.14, 4.913], [7.645, 9.374, 7.163]]}}, "structure_relaxed_by_dft": {"cubic_cell_side_angstrom": 9.411, "positions_angstrom": {"C": [[7.773, 4.837, 7.251], [1.935, 3.908, 8.103], [9.014, 3.471, 9.029], [3.832, 8.257, 8.874], [7.603, 6.484, 3.105], [5.689, 5.041, 8.634], [6.684, 4.2, 2.174], [1.233, 8.12, 7.837], [4.124, 6.351, 2.162], [0.994, 4.492, 4.549], [0.206, 7.067, 7.639], [2.843, 2.232, 1.139], [8.745, 4.864, 8.435], [6.521, 2.943, 3.073], [3.592, 3.803, 0.745], [3.293, 5.313, 1.461], [1.516, 0.293, 5.85], [2.144, 4.792, 3.696], [6.781, 1.729, 5.161], [1.988, 8.897, 6.908], [3.516, 8.319, 4.446], [1.344, 8.66, 9.294], [5.382, 4.395, 6.396], [4.362, 8.379, 3.159], [3.46, 3.493, 5.202], [2.184, 7.972, 4.378], [0.695, 2.747, 3.052], [1.019, 5.204, 1.415], [1.029, 2.95, 8.792], [2.929, 4.417, 8.949], [7.339, 6.341, 6.755], [5.649, 8.782, 5.592], [6.653, 6.245, 5.352], [3.456, 1.263, 6.578], [8.603, 3.961, 6.167], [2.879, 5.873, 0.02], [8.047, 3.992, 4.658], [1.282, 6.129, 0.26], [3.368, 1.078, 0.279], [2.055, 5.113, 2.293], [2.818, 9.229, 0.03], [9.042, 5.188, 1.821], [2.519, 2.467, 4.847], [1.43, 2.465, 0.761], [5.559, 7.545, 3.487], [6.338, 4.477, 7.504], [3.429, 4.628, 4.36], [3.563, 9.231, 6.889], [2.055, 2.355, 3.452], [5.813, 0.769, 4.86], [7.01, 2.911, 4.331], [6.308, 7.672, 4.742], [4.562, 5.421, 4.358], [2.391, 1.404, 5.692], [4.385, 3.393, 6.281], [0.716, 4.423, 6.001], [0.223, 5.927, 8.56], [0.415, 2.567, 1.671], [7.019, 7.836, 3.361], [5.187, 6.348, 8.306], [0.903, 7.539, 0.787], [8.603, 7.185, 6.718], [0.009, 3.718, 3.917], [9.35, 7.615, 1.775], [5.439, 5.369, 5.433], [3.895, 6.895, 8.848], [5.965, 8.502, 7.206], [8.552, 3.018, 1.046], [4.342, 2.192, 7.022], [9.197, 2.253, 8.127], [4.723, 9.049, 7.95], [6.505, 5.426, 3.008], [6.144, 7.051, 7.537], [8.717, 6.452, 2.247], [4.155, 8.646, 5.619], [3.055, 1.895, 2.621], [8.095, 4.205, 1.728], [5.166, 6.13, 3.186], [7.376, 5.437, 4.256], [7.653, 1.593, 6.316], [8.553, 2.524, 6.772]], "N": [[8.478, 8.352, 5.984], [1.67, 4.487, 6.892], [3.664, 7.562, 2.144], [6.038, 1.784, 2.405], [6.116, 2.349, 9.246], [1.053, 7.586, 4.269], [8.982, 0.549, 3.598], [7.917, 0.273, 0.88]], "Si": [[9.067, 0.376, 8.924], [5.5, 3.862, 0.554], [8.294, 8.993, 2.446], [7.129, 1.741, 1.04], [4.846, 1.407, 8.581], [4.721, 0.944, 3.219], [0.128, 9.091, 4.859], [7.67, 9.361, 7.151]]}}, "run_times": ["melt and quenches on learned NEPs in LAMMPS, and an anneal on PET-MAD-S 1.6, 6 runs (97 to 104 atoms): 2,959 to 5,790 s each on 4 vCPUs (AMD EPYC, Intel Xeon).", "r²SCAN+rVV10 relaxation in VASP, 5 runs (97 to 103 atoms): 357 to 554 s each on 16 vCPUs (AMD EPYC, Intel Xeon).", "a step, with no result, 3 runs: 27 to 2,433 s each on 16 vCPUs (AMD EPYC, Intel Xeon).", "r²SCAN+rVV10 elastic constants in VASP, 5 runs (97 to 103 atoms): 531 to 847 s each on 16 vCPUs (AMD EPYC, Intel Xeon).", "HSE06 levels in VASP, 3 runs (97 to 103 atoms): 60 to 75 s each on 16 vCPUs (AMD EPYC).", "r²SCAN optical spectrum in VASP, 3 runs (97 to 103 atoms): 284 to 364 s each on 16 vCPUs (AMD EPYC, Intel Xeon)."]}